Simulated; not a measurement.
{"formula": "Np2PH2Te", "space_group": "P-3m1", "property": "refractive index and optical absorption", "method": {"name": "r²SCAN by independent particles, moved to HSE06's gap, without excitons, local fields, phonons or spin–orbit coupling", "program": "dft"}, "notes": ["Optical spectrum by independent particles, in the DFT code with r²SCAN, without excitons, local fields, phonons or spin–orbit coupling. Every transition is moved up by 0.42 eV, which makes the least direct gap 0.54 eV, as in HSE06. That is also its band gap.", "The remaining notes are on the crystal's structure and ground state.", "A partly filled 5f shell has several states in r²SCAN, and a calculation can end in one that is up to 0.1 eV per atom above the lowest, with another gap and another ranking of the magnetic orders. In our tests, r²SCAN's volumes for metals with moments on uranium, plutonium or americium ran from 6% too small to 15% too large.", "The ground state's moments on neptunium are the spins alone, without the orbital moments that spin–orbit coupling brings. The real moments on neptunium, and their order, may be quite different, and in many such metals they vanish.", "r²SCAN puts the filled 5f levels of neptunium too high and the empty ones too low, so the real gap may be much wider than r²SCAN's.", "The ground state's two gaps alone don't show whether spin–orbit coupling has inverted the bands.", "r²SCAN can choose the wrong magnetic order, or give one to a crystal that really has none."], "caution": "Some of these results are doubtful; see the notes after them.", "values": {"refractive_index_at_589_nm": null, "onset_of_direct_absorption_at_1_per_μm_eV": null}, "structure": {"cell": {"a": 3.968, "c": 7.974}, "sites": [["Np", "2d", "1/3", "2/3", 0.2185], ["P", "1a", 0, 0, 0], ["H", "2d", "1/3", "2/3", 0.7656], ["Te", "1b", 0, 0, 0.5]], "relaxed_in": "r²SCAN", "starting_structure": "a calculated one from the Alexandria database"}, "ground_state": {"method": "r²SCAN", "program": "dft", "energy_above_hull_meV_per_atom": 29, "magnetic_order": "antiferromagnetic", "kind_of_order_is_decided_in_this_method": false}, "notes_on_the_results": {"notes": ["The unshifted direct gap is under 0.15 eV. The dipoles grow as one over that gap, and a shift doesn't shrink them, so the absorption near the edge can be far too high. So none of the figures in these notes is given as a value.", "The transition across r²SCAN's least direct gap is weak: its Kane energy 2|p|²/m is 0.08 eV, as a mean over polarisations (0.11 across c and 0.00 along c). The first one at that point whose mean Kane energy is 1 eV or more lies 2.76 eV higher.", "Averaged over polarisations, absorption reaches 1 per μm (10⁴ cm⁻¹) at 0.54 eV, which is at the band gap of 0.54 eV, and 10 per μm at 0.79 eV. At 589 nm (2.10 eV) it is 24 per μm.", "Some polarisation reaches 1 per μm at 0.54 eV, and at 0.68 eV all of them do, a spread of 0.14 eV. By axis, it is first reached at 0.54 eV across c and 0.68 eV along c.", "Up to 8 eV, the mean ε₂, smoothed by 0.1 eV, has peaks of 27 at 0.9 eV and 11 at 4.7 eV.", "With the ions held, the mean permittivity is 20.04 in the static limit, for a long-wave index of 4.48 and a birefringence of 0.830. At 589 nm the mean refractive index is 3.30 (3.38 across c and 3.12 along c), with a birefringence of 0.396. That photon's energy lies above the direct gap, so the index there is the real part of a complex one, and can change fast with the wavelength. The mean index doesn't rise from 656 nm to 486, where it is 3.56 and 3.46, so it has no Abbe number.", "Sunlight (AM1.5G) offers 65.3 mA/cm² above the band gap of 0.54 eV, of which a film 500 nm thick on a mirror, with no reflection at its front, absorbs 65.0. With only the radiative loss of a perfect absorber with that gap, the film's efficiency would be 16.7%.", "The shift exceeds the gap that it corrects, so the strength of the absorption near the edge is uncertain. In a magnet one shift for all transitions is crude, and those within an ion's own shell, which colour many such crystals, are missing. Its magnetic order, with its orbitals, has less symmetry than the given structure, and so adds to any difference between polarisations. Domains, or warmth, would average that part out. With Np, spin–orbit coupling could lower the edge by anything from almost nothing to about 1.2 eV, and no value from this spectrum is corrected for that. If p, d or f levels of Np and Te form a band edge, spin–orbit coupling mixes them, which can brighten a weak or forbidden transition, though not one that parity forbids, and can shrink the spread between polarisations. r²SCAN misplaces the f levels of Np, so the transitions from or to them are unreliable.", "The order of its spins splits polarisations that the given structure makes alike, so the spread of the onsets is unsure, and the birefringence may owe something to that order.", "The remaining notes are on the crystal's structure and ground state.", "The magnetic order is undecided, since the states that were compared may fill their orbitals differently.", "An earlier run with moments ended about 16 meV per atom below the ground state that is given, in a state of the electrons that the final runs didn't find again. So the crystal's energy is probably too high by about that, and the differences between its magnetic orders are in doubt.", "In its magnetic order, a distortion strains the crystal by up to 0.5% and shifts atoms by up to 0.02 Å, which is averaged out in the structure that is given."], "on_the_method": {"known_error": "Our tests don't cover a spectrum that fails its checks."}}, "run_times": {"this_property": ["HSE06 single point with band energies, 3 runs (24 atoms, 24 k-points, bands at 5 k-points, spin-polarised): 23 to 49 min each on 16 vCPUs (Intel Xeon), summing to 1.8 h.", "PBEsol+U single point, 2 runs (24 atoms, 9 k-points, spin-polarised): 43 s to 3.1 min each on 4 vCPUs (Intel Xeon).", "PBEsol+U search for the lowest filling of the orbitals (24 atoms, 9 k-points, spin-polarised, light settings): 1.9 min on 4 vCPUs (Intel Xeon).", "r²SCAN single point with independent-particle optics (24 atoms, 384 k-points, 182 empty bands, k·p interpolation between the k-points, spin-polarised): 1.8 h on 16 vCPUs (Intel Xeon).", "r²SCAN single point with independent-particle optics (24 atoms, 384 k-points, 1 k-point for the optics, 125 empty bands, spin-polarised): 14 min on 32 vCPUs (Intel Xeon).", "Together these used 66 vCPU-hours."]}}